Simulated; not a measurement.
{"formula": "ThSiO4", "space_group": "P2_1/c", "property": "Seebeck coefficient against doping and temperature", "of": {"carriers": "holes"}, "method": {"name": "Boltzmann equation at a constant relaxation time, on HSE06's bands with spin–orbit coupling, as our own script fitted them to its levels and r²SCAN's", "program": "The DFT code and BoltzTraP2 26.3.1", "known_error": "In our only tests with gaps over 1 eV in r²SCAN, on three oxides and TiCoSb, whose gaps reach 2.2 eV, it fell short of all 14 measured coefficients, typically by a third."}, "notes": ["BoltzTraP2 interpolated the bands from 104 k-points that symmetry leaves distinct, and misses further points near the edges by about 2 meV.", "Each mass is that of one parabolic band with as many holes and the same conductivity or Seebeck coefficient.", "The values without an axis are for grains of all orientations side by side. In so low a symmetry the axes are the conductivity's principal ones, which are found anew at each doping and temperature.", "While one sign of carrier conducts, the coefficient depends on how the relaxation time changes with energy, and not on its length. The second set of values has scattering in proportion to the density of states, which in doped crystals missed measurements by more, nearly always falling short, and sometimes had the wrong sign.", "Doping only moves the Fermi level in the static crystal's bands, which is crude at 10²¹ per cm³. Phonon drag and polarons are left out, and whether the crystal can be so doped or so heated isn't calculated.", "The remaining notes are on the crystal's structure and ground state.", "A real form can lie above another if it is made at high pressure or temperature. DFT can also misrank two forms, as r²SCAN puts rutile above anatase, and hcp Co above bcc.", "The gap in r²SCAN is typically 20 to 30% too narrow, by our tests."], "caution": "Some of these results are doubtful; see the notes after them.", "structure": {"cell": {"a": 6.511, "b": 6.983, "c": 8.101, "beta": 125.88}, "sites": [["Th", "4e", 0.1853, 0.1541, 0.2834], ["Si", "4e", 0.3097, 0.6622, 0.1978], ["O", "4e", 0.1076, 0.6611, 0.6118], ["O", "4e", 0.1767, 0.002, 0.7485], ["O", "4e", 0.3455, 0.6052, 0.0212], ["O", "4e", 0.3991, 0.2138, 0.12]], "relaxed_in": "r²SCAN", "starting_structure": "a measured one from the Crystallography Open Database"}, "values": {"net_doping_per_cm3": [1e+18, 1e+19, 1e+20, 1e+21], "seebeck_coefficient_microvolt_per_K": {"300 K": [628, 430, 237, 75], "600 K": [723, 524, 328, 146], "900 K": [784, 586, 389, 199]}, "seebeck_coefficient_with_scattering_by_density_of_states_microvolt_per_K": {"300 K": [569, 372, 182, 16], "600 K": [660, 462, 265, 76], "900 K": [719, 520, 322, 129]}, "seebeck_coefficient_by_axis_microvolt_per_K": {"best conducting": {"300 K": [622, 424, 230, 62], "600 K": [704, 506, 309, 121], "900 K": [757, 558, 360, 167]}, "second": {"300 K": [639, 442, 256, 114], "600 K": [778, 579, 383, 204], "900 K": [842, 644, 446, 256]}, "third": {"300 K": [653, 455, 257, 86], "600 K": [740, 542, 346, 166], "900 K": [805, 606, 409, 220]}}, "conductivity_over_relaxation_time_1e18_per_ohm_m_s": {"300 K": [0.012, 0.12, 1.2, 8.6], "600 K": [0.0075, 0.074, 0.72, 5.6], "900 K": [0.0046, 0.046, 0.46, 3.9]}, "conductivity_over_relaxation_time_by_axis_1e18_per_ohm_m_s": {"best conducting": {"300 K": [0.027, 0.27, 2.6, 18], "600 K": [0.015, 0.15, 1.5, 11], "900 K": [0.0085, 0.084, 0.82, 6.7]}, "second": {"300 K": [0.0049, 0.049, 0.48, 4.6], "600 K": [0.004, 0.04, 0.4, 3.7], "900 K": [0.0033, 0.033, 0.33, 3.1]}, "third": {"300 K": [0.0047, 0.047, 0.47, 3.8], "600 K": [0.0032, 0.032, 0.32, 2.6], "900 K": [0.0022, 0.022, 0.22, 1.9]}}, "fermi_level_below_the_valence_band_top_eV": {"300 K": [-0.13, -0.07, 0.0, 0.1], "600 K": [-0.32, -0.21, -0.08, 0.05], "900 K": [-0.56, -0.38, -0.2, -0.01]}, "conductivity_mass_in_electron_masses": {"300 K": [2.3, 2.3, 2.4, 3.3], "600 K": [3.8, 3.8, 3.9, 5.0], "900 K": [6.1, 6.1, 6.2, 7.2]}, "seebeck_mass_in_electron_masses": {"300 K": [2.8, 2.8, 2.8, 2.6], "600 K": [3.0, 3.0, 3.0, 2.9], "900 K": [3.2, 3.2, 3.2, 3.2]}, "highest_power_factor_over_relaxation_time_1e10_W_per_m_K2_s": {"300 K": 7.8, "600 K": 13, "900 K": 15}, "doping_at_that_power_factor_per_cm3": {"300 K": 3e+20, "600 K": 6e+20, "900 K": 1e+21}, "seebeck_coefficient_at_that_power_factor_microvolt_per_K": {"300 K": 163, "600 K": 182, "900 K": 199}, "gap_of_these_bands_eV": 6.93}, "ground_state": {"method": "r²SCAN", "program": "dft", "energy_above_hull_meV_per_atom": 13, "magnetic_order": "none"}, "notes_on_the_results": {"notes": ["The bands are r²SCAN's, corrected by a fit to HSE06's own levels at 48 k-points. Near the edges the fit misses a point that is left out of it by about 10 meV, on average.", "The bands have a gap of 6.93 eV, against a gap of 5.35 eV in r²SCAN with spin–orbit coupling. HSE06 places f bands only roughly, so these results would be unreliable if the narrow f bands of Th lay near a band edge, which this calculation doesn't tell.", "Within 0.3 eV of their top, the valence bands have maxima at the zone-boundary point k = (0.5, 0, 0) (one valley), at Γ (one valley, 0.19 eV lower), at the zone-boundary point k = (0, 0.5, 0) (one valley, 0.20 eV lower), at the zone-boundary point k = (0.5, 0.5, −0.5) (one valley, 0.20 eV lower) and further off at other points. Here k is in the reciprocal axes of the conventional cell. Near the conduction band's bottom the fit misses one of HSE06's own levels by 54 meV. Valleys with a barrier of under 15 meV between them count as one.", "The highest power factor is sought among the dopings of 10¹⁷ to 10²¹ per cm³ that give the coefficient the carriers' own sign, and leave the Fermi level within 0.5 eV of the gap. At 900 K it is still rising at one of those limits.", "The remaining notes are on the crystal's structure and ground state.", "The crystal lies 13 meV per atom above another structure of this formula, a measured one (COD 9007624) in space group I4_1/amd."]}, "run_times": {"this_property": ["r²SCAN+SOC single point with band energies, 5 runs (24 atoms, 36 k-points): from 31 s (bands at 6 k-points) to 45 s (bands at 46 k-points) on 16 vCPUs (Intel Xeon), summing to 3.0 min.", "Gaussian-process model of a hybrid's correction to the bands, 4 runs: 1 to 3 s each on 4 vCPUs (AMD EPYC), summing to 8 s.", "HSE06+SOC single point with band energies, 3 runs (24 atoms, 12 k-points, light settings): from 2.4 min to 5.5 min (both of those: bands at 12 k-points) on 16 vCPUs (Intel Xeon), summing to 13 min.", "BoltzTraP2, band interpolation and Boltzmann transport (24 atoms, 35 bands, 104 irreducible k-points): 7 s on 4 vCPUs (AMD EPYC).", "BoltzTraP2, band interpolation and search for valleys (24 atoms, 35 bands, 104 irreducible k-points): 2 s on 4 vCPUs (AMD EPYC).", "Together these used 4.2 vCPU-hours."]}}